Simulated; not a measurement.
{"formula": "Sc6MnBi2", "space_group": "P-62m", "property": "relaxed structure and formation energy", "method": {"name": "r²SCAN", "program": "our DFT code", "known_error": "On magnetic metals in our tests, it missed measured formation enthalpies by 0.08 eV per atom and volumes by 2% on average. Its competing phases and elements may have used one too. Put on one zero, their energies agreed within 0.13 meV per atom in nine of ten, but about one magnetic run in fifty ended in another state."}, "notes": ["A learned potential took the relaxation's first steps, and DFT finished it. No distortion of lower symmetry was looked for, except any that an order of spins or orbitals brings, so the crystal may be unstable against one.", "The hull is built from a list of measured and predicted phases of these elements, in the same method. Most of those were relaxed by a learned potential and then loosely by DFT, which in a few left the potential's cell as it was.", "In our tests the cohesive energies of 22 transition metals missed by 0.4 eV per atom on average, and a compound carries its elements' errors in proportion.", "Without spin–orbit coupling, which lowers free atoms of Tl, Pb, Bi and Po, the cohesive energy is too high.", "The states at the Fermi level are averaged over about 0.1 eV.", "A label such as Sc1 counts that element's sites, in the structure's order.", "Our list of phases has no other structure of this formula, so none was compared.", "r²SCAN can give a metal moments that are too large, or that the real one lacks, and can choose the wrong order."], "structure": {"cell": {"a": 7.689, "c": 4.181}, "sites": [["Sc", "3f", 0.3941, 0, 0], ["Sc", "3g", 0.7669, 0, 0.5], ["Mn", "1a", 0, 0, 0], ["Bi", "2d", "1/3", "2/3", 0.5]], "relaxed_in": "r²SCAN", "before_relaxation": {"source": "a calculated one, made by putting other elements into a structure from the Materials Project or the Crystallography Open Database and relaxing it with the learned potential PET-OMat", "space_group": "P-62m", "cell": {"a": 7.788, "c": 3.986}, "sites": [["Sc", "3f", 0.3806, 0, 0], ["Sc", "3g", 0.7693, 0, 0.5], ["Mn", "1a", 0, 0, 0], ["Bi", "2d", "1/3", "2/3", 0.5]]}}, "values": {"formation_energy_eV_per_atom": -0.498, "energy_above_hull_meV_per_atom": 0, "cohesive_energy_eV_per_atom": 4.05, "band_gap_eV": 0.0, "states_at_fermi_level_per_eV_per_atom": 0.43, "unenhanced_sommerfeld_coefficient_mJ_per_K2_per_mol_of_atoms": 1.02, "density_g_per_cm3": 5.76, "volume_Å3_per_atom": 23.78, "magnetic_order": "ferrimagnetic", "kind_of_order_is_decided_in_this_method": true, "net_moment_μB_per_formula_unit": 1.24, "formation_energy_with_spin_orbit_eV_per_atom": -0.478, "band_gap_with_spin_orbit_eV": 0.0, "states_at_fermi_level_with_spin_orbit_per_eV_per_atom": 0.41, "dimensions_of_bonding": 3, "is_polar": false, "nearest_neighbours_Å": {"Sc–Mn": 2.75, "Sc–Bi": 3.02}, "neighbours": {"Sc1": "1 Mn at 3.03 Å, 4 Bi at 3.16 Å and 6 Sc (4 at 3.37 and 2 at 3.55 Å)", "Sc2": "2 Mn at 2.75 Å, 2 Bi at 3.02 Å and 8 Sc (2 at 3.10, 4 at 3.37 and 2 at 3.55 Å)", "Mn": "9 Sc (6 at 2.75 and 3 at 3.03 Å) [tricapped trigonal prism]", "Bi": "9 Sc (3 at 3.02 and 6 at 3.16 Å)"}, "lowest_mixture_of_other_formulas": [{"formula": "Sc2Bi", "space_group": "P4/nmm", "share_of_atoms": 0.667, "formation_energy_eV_per_atom": -0.66, "structure_is_by_analogy": true}, {"formula": "ScMn2", "space_group": "Fd-3m", "share_of_atoms": 0.167, "formation_energy_eV_per_atom": -0.138, "structure_is_by_analogy": true}, {"formula": "Sc", "share_of_atoms": 0.167}], "energy_above_that_mixture_meV_per_atom": -35}, "notes_on_the_results": {"notes": ["The values with spin–orbit coupling rest on a further run, with no atom moved and the spins started along c. All the others leave it out. In our tests on six compounds, our DFT code and VASP differed by 0.01 eV per atom on average in the coupling's effect on the formation energy. The coupling's change in the states at the Fermi level is only rough, above all near a band's edge, since its tetrahedra aren't corrected for the bands' curvature.", "The formation energy is relative to hcp Sc (ferromagnetic in r²SCAN, unlike the real metal; the moments lower that metal by about 40 meV per Sc atom), antiferromagnetic δ-Mn (lower in r²SCAN than its usual form) and rhombohedral Bi.", "The relaxed crystal is itself among the listed phases, one built by analogy with a form of Lu₆MnBi₂."]}, "run_times": {"relaxation_and_ground_state": ["Our DFT code, r²SCAN single point, 2 runs (9 atoms, spin-polarised): 33 s (54 k-points) and 57 s (250 k-points, light settings) on 4 vCPUs (AMD EPYC).", "Our DFT code, r²SCAN relaxation, 3 runs (spin-polarised): from 30 s (9 atoms, 250 k-points, 6 steps) to 2.2 min (36 atoms, 48 k-points, 5 steps) on 16 vCPUs (AMD EPYC), summing to 4.0 min.", "Our DFT code, r²SCAN single point, 4 runs (9 atoms, spin-polarised): from 28 s (250 k-points, light settings) to 77 s (588 k-points) on 4 vCPUs (AMD EPYC), summing to 3.1 min.", "Our DFT code, r²SCAN single point, 6 runs (spin-polarised): from 19 s (18 atoms, 5×5×5 k-mesh, light settings) to 2.2 min (36 atoms, 140 k-points) on 16 vCPUs (AMD EPYC), summing to 7.2 min.", "Our DFT code, r²SCAN single point with band energies (9 atoms, 588 k-points, bands at 120 k-points, spin-polarised): 44 s on 16 vCPUs (AMD EPYC).", "Our DFT code, r²SCAN single point with density of states (9 atoms, 112 k-points, 896-point k-mesh for the density of states, spin-polarised): 19 s on 16 vCPUs (AMD EPYC).", "Our DFT code, r²SCAN+SOC single point with density of states (9 atoms, 112 k-points, 896-point k-mesh for the density of states): 1.8 min on 16 vCPUs (AMD EPYC).", "Together these used 4.1 vCPU-hours."]}}